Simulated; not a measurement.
{"formula": "Ag3PdBr7", "space_group": "Cm", "property": "orbital make-up of the electronic states", "method": {"name": "r²SCAN+rVV10, with Löwdin's projections of the states", "program": "our DFT code", "known_error": "In our tests on 61 crystals, our DFT code and VASP agreed within 0.05 eV on a centre and 1 point on a share nine times in ten, but another choice of orbitals often changes a share by 10 to 60% of itself, and typically moves a centre by 0.1 eV, or by 0.3 for an early metal's d and 0.7 for a metal's p."}, "notes": ["Our DFT code projects the states on free atoms' orbitals, made orthogonal by Löwdin's method, and our own script averages over energy, so counts and shares are approximate.", "A shell's centre is the mean energy of the middle 80% of its filled states, over all its element's atoms, and its marks are the means around their 10% and 90% points. Its count includes its share of the bonds, so a formally empty shell has one too.", "Energies are from the valence-band top, and states are counted down to −12 eV, or −17 for Br 4p. A shell may have gaps between its marks, so its centre is a mean and needn't be a level. Weight in a distant band can pull a mark far out, and the centre too.", "The shares of the highest filled and the lowest empty state are means over any states that are degenerate with them. Those within 0.3 eV can differ, since a flatter band nearby can outweigh that state.", "The rest of the states lies in shells that aren't named, such as most elements' outer s, or in no orbital, as between the atoms. Most metals' empty p shells aren't projected on, so their neighbours' counts and shares take in part of that weight.", "These states are calculated without spin–orbit coupling, which would split Br 4p.", "The remaining notes are on the crystal's structure and ground state.", "r²SCAN+rVV10 puts Cu's and Ag's filled d levels too high, so such a compound's gap is typically 1 to 2 eV too narrow, and can close."], "caution": "The crystal's structure or ground state is in some doubt; see the notes after the results.", "structure": {"cell": {"a": 12.425, "b": 7.572, "c": 7.539, "beta": 120.8}, "sites": [["Ag", "2a", 0, 0, 0], ["Ag", "4b", 0.1787, 0.2634, 0.5037], ["Pd", "2a", 0.5817, 0, -0.0452], ["Br", "2a", 0.468, 0, 0.1442], ["Br", "2a", 0.7148, 0, 0.7873], ["Br", "2a", 1.0202, 0, 0.3706], ["Br", "4b", 0.2219, 0.2604, 0.1825], ["Br", "4b", 0.4407, 0.2324, 0.7122]], "relaxed_in": "r²SCAN+rVV10", "starting_structure": "a calculated one from the Alexandria database"}, "values": {"filled_shells": {"Ag 4d": {"electrons_per_atom": 9.9, "centre_eV": -2.35, "lower_mark_eV": -3.6, "upper_mark_eV": -0.8}, "Pd 4d": {"electrons_per_atom": 8.6, "centre_eV": -3.9, "lower_mark_eV": -5.2, "upper_mark_eV": -1.7}, "Br 4p": {"electrons_per_atom": 5.3, "centre_eV": -2.45, "lower_mark_eV": -4.8, "upper_mark_eV": -0.5}}, "shares_within_0.3_eV_of_the_valence_band_top_percent": {"Br 4p": 68, "Ag 4d": 29, "Pd 4d": 2, "the rest": 2}, "shares_within_0.3_eV_of_the_conduction_band_bottom_percent": {"Br 4p": 61, "Pd 4d": 29, "Ag 4d": 5, "the rest": 5}, "shares_of_the_highest_filled_state_percent": {"Br 4p": 69, "Ag 4d": 29, "Pd 4d": 2, "the rest": 1}, "shares_of_the_lowest_empty_state_percent": {"Br 4p": 57, "Pd 4d": 31, "Ag 4d": 5, "the rest": 6}}, "ground_state": {"method": "r²SCAN+rVV10", "program": "our DFT code", "energy_above_hull_meV_per_atom": 56, "magnetic_order": "none"}, "notes_on_the_results": {"notes": ["The remaining notes are on the crystal's structure and ground state.", "The crystal's relaxation moved far from the starting structure.", "The crystal's strongest bonds, judged by their lengths, formed layers before its relaxation, and now form a three-dimensional network."]}, "run_times": {"this_property": ["Our DFT code, r²SCAN+rVV10 single point with density of states (11 atoms, 5×5×5 k-mesh, 9×9×9 k-mesh for the density of states): 1.9 min on 16 vCPUs (Intel Xeon)."]}}